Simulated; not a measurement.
{"formula": "BaMg2O3", "space_group": "Immm", "property": "Seebeck coefficient against doping and temperature", "of": {"carriers": "electrons"}, "method": {"name": "Boltzmann equation at a constant relaxation time, on HSE06's bands with spin–orbit coupling, as our own script fitted them to its levels and r²SCAN's", "program": "The DFT code and BoltzTraP2 26.3.1"}, "notes": ["BoltzTraP2 interpolated the bands from 328 k-points that symmetry leaves distinct, and misses further points near the edges by about 1 meV.", "Each mass is that of one parabolic band with as many electrons and the same conductivity or Seebeck coefficient.", "The values without an axis are for grains of all orientations side by side.", "While one sign of carrier conducts, the coefficient depends on how the relaxation time changes with energy, and not on its length. The second set of values has scattering in proportion to the density of states, which in doped crystals missed measurements by more, nearly always falling short, and sometimes had the wrong sign.", "Doping only moves the Fermi level in the static crystal's bands, which is crude at 10²¹ per cm³. Phonon drag and polarons are left out, and whether the crystal can be so doped or so heated isn't calculated.", "The remaining notes are on the crystal's structure and ground state.", "The gap in r²SCAN is typically 20 to 30% too narrow, by our tests."], "caution": "Some of these results are doubtful; see the notes after them.", "structure": {"cell": {"a": 3.593, "b": 4.175, "c": 10.579}, "sites": [["Ba", "2a", 0, 0, 0], ["Mg", "4i", 0, 0, 0.3089], ["O", "2c", 0.5, 0.5, 0], ["O", "4j", 0.5, 0, 0.2163]], "relaxed_in": "r²SCAN", "starting_structure": "a calculated one from the Open Quantum Materials Database"}, "values": {"net_doping_per_cm3": [1e+18, 1e+19, 1e+20, 1e+21], "seebeck_coefficient_microvolt_per_K": {"300 K": [-423, -231, -81, -27], "600 K": [-522, -326, -153, -52], "900 K": [-587, -391, -208, -76]}, "seebeck_coefficient_with_scattering_by_density_of_states_microvolt_per_K": {"300 K": [-372, -185, -47, -24], "600 K": [-460, -265, -91, -39], "900 K": [-514, -317, -134, -50]}, "seebeck_coefficient_by_axis_microvolt_per_K": {"a": {"300 K": [-424, -232, -83, -30], "600 K": [-525, -330, -158, -57], "900 K": [-594, -398, -215, -81]}, "b": {"300 K": [-424, -232, -83, -29], "600 K": [-526, -330, -159, -57], "900 K": [-595, -398, -216, -81]}, "c": {"300 K": [-418, -226, -73, 13], "600 K": [-504, -308, -128, 13], "900 K": [-551, -353, -163, -3]}}, "conductivity_over_relaxation_time_1e18_per_ohm_m_s": {"300 K": [0.051, 0.51, 4.9, 38], "600 K": [0.049, 0.49, 4.7, 38], "900 K": [0.047, 0.46, 4.5, 37]}, "conductivity_over_relaxation_time_by_axis_1e18_per_ohm_m_s": {"a": {"300 K": [0.078, 0.78, 7.6, 67], "600 K": [0.076, 0.76, 7.4, 67], "900 K": [0.074, 0.74, 7.3, 66]}, "b": {"300 K": [0.045, 0.45, 4.4, 40], "600 K": [0.044, 0.44, 4.3, 40], "900 K": [0.043, 0.43, 4.2, 39]}, "c": {"300 K": [0.031, 0.3, 2.7, 7.1], "600 K": [0.027, 0.27, 2.4, 6.9], "900 K": [0.023, 0.22, 2.0, 6.7]}}, "fermi_level_above_the_conduction_band_bottom_eV": {"300 K": [-0.06, 0.0, 0.13, 0.44], "600 K": [-0.18, -0.06, 0.1, 0.43], "900 K": [-0.33, -0.14, 0.06, 0.42]}, "conductivity_mass_in_electron_masses": {"300 K": [0.55, 0.55, 0.58, 0.74], "600 K": [0.57, 0.58, 0.6, 0.75], "900 K": [0.6, 0.61, 0.63, 0.76]}, "seebeck_mass_in_electron_masses": {"300 K": [0.58, 0.58, 0.61, 0.89], "600 K": [0.62, 0.63, 0.68, 0.88], "900 K": [0.69, 0.7, 0.74, 0.88]}, "highest_power_factor_over_relaxation_time_1e10_W_per_m_K2_s": {"300 K": 4.1, "600 K": 13, "900 K": 25}, "doping_at_that_power_factor_per_cm3": {"300 K": 4e+20, "600 K": 4e+20, "900 K": 4e+20}, "seebeck_coefficient_at_that_power_factor_microvolt_per_K": {"300 K": -46, "600 K": -87, "900 K": -117}, "with_a_coefficient_of_at_least_100_microvolt_per_K": {"highest_power_factor_over_relaxation_time_1e10_W_per_m_K2_s": {"300 K": 3.4, "600 K": 13}, "doping_at_that_power_factor_per_cm3": {"300 K": 4e+19, "600 K": 3e+20}, "seebeck_coefficient_at_that_power_factor_microvolt_per_K": {"300 K": -128, "600 K": -101}}, "gap_of_these_bands_eV": 4.71}, "ground_state": {"method": "r²SCAN", "program": "dft", "energy_above_hull_meV_per_atom": 46, "magnetic_order": "none"}, "notes_on_the_results": {"notes": ["The bands are r²SCAN's, corrected by a fit to HSE06's own levels at 69 k-points. Near the edges the fit misses a point that is left out of it by about 2 meV, on average.", "The bands have a gap of 4.71 eV, against a gap of 3.75 eV in r²SCAN with spin–orbit coupling.", "Within 0.3 eV of their bottom, the conduction bands have minima at the zone-boundary point k = (0, 0, 1) (one valley) and at Γ (one valley, 0.22 eV higher). Here k is in the reciprocal axes of the conventional cell. Valleys with a barrier of under 15 meV between them count as one.", "The highest power factor is sought among the dopings of 10¹⁷ to 10²¹ per cm³ that give the coefficient the carriers' own sign, and leave the Fermi level within 0.5 eV of the gap. At 300 and 600 K its coefficient is under 100 μV/K in size, so the carriers' own conduction of heat would leave a poor thermoelectric."], "on_the_method": {"known_error": "In our only tests with gaps over 1 eV in r²SCAN, on three oxides and TiCoSb, whose gaps reach 2.2 eV, it fell short of all 14 measured coefficients, typically by a third."}}, "run_times": {"this_property": ["r²SCAN+SOC single point with band energies, 3 runs (6 atoms, 128 k-points): from 7 s (bands at 59 k-points) to 16 s (bands at 216 k-points) on 16 vCPUs (AMD EPYC), summing to 33 s.", "r²SCAN+SOC single point with band energies (6 atoms, 128 k-points, bands at 21 k-points): 13 s on 4 vCPUs (AMD EPYC).", "Gaussian-process model of a hybrid's correction to the bands, 3 runs: 2 s each on 4 vCPUs (Intel Xeon), summing to 6 s.", "HSE06+SOC single point with band energies, 2 runs (6 atoms, 72 k-points, light settings): 41 s (bands at 28 k-points) and 48 s (bands at 20 k-points) on 16 vCPUs (AMD EPYC).", "BoltzTraP2, band interpolation and Boltzmann transport (6 atoms, 6 bands, 328 irreducible k-points): 7 s on 4 vCPUs (Intel Xeon).", "BoltzTraP2, band interpolation and search for valleys (6 atoms, 6 bands, 328 irreducible k-points): 4 s on 4 vCPUs (Intel Xeon).", "Together these used 35 vCPU-minutes."]}}